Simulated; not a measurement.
{"formula": "MgSc4Se5", "space_group": "I4/m", "property": "Bader charges", "method": {"name": "r²SCAN, with Bader's analysis of the density", "program": "our DFT code", "known_error": "In our tests on over 100 crystals, our DFT code's and VASP's mean charges of an element differed by 0.01 e in the median, and by about 0.3 e at most, in perchlorates, where our DFT code's match a calculation with all the electrons."}, "notes": ["A Bader charge is not an oxidation state: in a salt it's usually smaller, and in an alloy it also counts how the atoms share the space.", "Our own script averages the atoms' charges, and gives any maximum of the density on a bond between two like atoms of a non-metal or metalloid to those atoms.", "Electrons between the atoms, as in an electride, count as an atom's unless the density has a maximum there."], "structure": {"cell": {"a": 8.646, "c": 5.458}, "sites": [["Mg", "2a", 0, 0, 0], ["Sc", "8h", 0.1961, 0.3998, 0], ["Se", "2b", 0, 0, 0.5], ["Se", "8h", 0.098, 0.706, 0]], "relaxed_in": "r²SCAN", "starting_structure": "a calculated one from the Alexandria database"}, "values": {"mean_charges_e": {"Mg": 1.69, "Sc": 1.58, "Se": -1.6}, "mean_basin_volumes_Å3": {"Mg": 5.8, "Sc": 11.7, "Se": 30.3}}, "ground_state": {"method": "r²SCAN", "program": "our DFT code", "energy_above_hull_meV_per_atom": 64, "magnetic_order": "none"}, "run_times": {"this_property": ["Our DFT code, r²SCAN single point with Bader charges (10 atoms, 500 k-points): 20 s on 4 vCPUs (AMD EPYC)."]}}